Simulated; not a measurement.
{"material": "amorphous Si₀.₆Zr₀.₄O₂ on Ge", "family": "amorphous insulators on silicon, germanium and other cubic channels", "design": {"channel": "Ge", "host": "Si", "guest": "Zr", "share": 0.4, "nitrogen": 0}, "what": "one cell of amorphous Si₀.₆Zr₀.₄O₂", "formula": "Zr14O70Si21", "method": "Quenched from the melt with the learned potential PET-MAD, which also gave the vibrations, and relaxed with its cell in r²SCAN (our DFT code). The gap with vibrations is from one snapshot, so its difference from the gap at rest is noisy. A gap is at Γ. It passes over one filled level for every 20 anions, and up to as many empty ones that are spread over fewer than ten atoms. The optical permittivity is from r²SCAN in VASP.", "check_against_measurements": {"summary": "This method failed its check, against internal photoemission from one group on 12 channels and photoemission from seven groups on silicon. Between channels, a change in the insulator's conduction edge over the channel's valence edge was 0.68 eV off (root mean square), where 0.5 was allowed and predicting no change gives 0.70. A change of insulator was 0.69 eV off for electrons, against 0.64, and 0.87 for holes, against 0.92. Without silica, both were about twice as far off as predicting no change. Against internal photoemission, the conduction edges of insulators other than silica lay 0.5 eV too low on silicon, on average, and 0.5 eV too high on germanium. Barriers for holes were 0.7 eV too high on average, and Al₂O₃'s and HfO₂'s on silicon 0.9 to 2.3 eV too high. Nine of the alloy channels weren't compared, SiGe among them. The channel's gap, which the barrier for electrons subtracts, is unchecked, as are the density, the permittivity and the bonds.", "properties": {}}, "caveats": ["By our own rule, a cell is partly crystallised if its cations' strongest Bragg peak is over half a perfect crystal's. Glassy ones have 0.15 to 0.4 of it, and some lie between.", "The hybrid's gaps of these glasses can miss those of real films by about 2 eV either way. Silica's is 9.9 eV against a measured 8.9 (Afanas'ev and Stesmans, 2000)."], "quench_ps": 13.8, "partly_crystallised": false, "density_g_cm3": 3.252, "optical_permittivity_zz": 2.812, "gap_ev": {"r2scan": 5.138, "hse06": 6.282, "dielectric_dependent_pbe0": 8.115, "dielectric_dependent_pbe0_with_vibrations": 7.611}, "cations": {"Si": {"anions_around": 4.0, "median_bond_angstrom": 1.623}, "Zr": {"anions_around": 5.714, "median_bond_angstrom": 2.065}}, "largest_force_left_ev_angstrom": 0.049, "structure_from_learned_potential": {"lattice_angstrom": [[11.495, 0.0, 0.0], [0.0, 11.495, 0.0], [0.0, 0.0, 11.495]], "sites_fractional": [["O", 0.9072, 0.1988, 0.9564], ["O", 0.0198, 0.6078, 0.8382], ["O", 0.5497, 0.2245, 0.3964], ["O", 0.0145, 0.1348, 0.1356], ["O", 0.9077, 0.4022, 0.8699], ["O", 0.6242, 0.6248, 0.6503], ["Si", 0.4129, 0.2424, 0.4085], ["Si", 0.0644, 0.5346, 0.4918], ["Zr", 0.7706, 0.7127, 0.2626], ["Si", 0.1991, 0.8078, 0.0917], ["Si", 0.3496, 0.7257, 0.6423], ["Si", 0.5537, 0.5002, 0.2983], ["Si", 0.6819, 0.178, 0.4015], ["O", 0.2216, 0.6995, 0.6866], ["O", 0.4458, 0.02, 0.9763], ["O", 0.2401, 0.9695, 0.812], ["Si", 0.1045, 0.1731, 0.2353], ["O", 0.488, 0.9681, 0.2167], ["O", 0.4328, 0.338, 0.9581], ["Zr", 0.2643, 0.3452, 0.9115], ["O", 0.6494, 0.8276, 0.312], ["O", 0.5919, 0.8491, 0.6489], ["Zr", 0.8139, 0.4529, 0.3867], ["Si", 0.205, 0.5516, 0.053], ["O", 0.2517, 0.6754, 0.0977], ["O", 0.9932, 0.9154, 0.5422], ["O", 0.1693, 0.4638, 0.5573], ["O", 0.3863, 0.632, 0.5381], ["O", 0.8948, 0.567, 0.2365], ["O", 0.0268, 0.8851, 0.7671], ["Zr", 0.746, 0.3814, 0.7331], ["Si", 0.8528, 0.3245, 0.9783], ["O", 0.7851, 0.4391, 0.5727], ["Zr", 0.811, 0.6261, 0.6088], ["O", 0.5422, 0.4041, 0.1936], ["O", 0.9043, 0.8102, 0.3138], ["O", 0.3569, 0.314, 0.2992], ["O", 0.5799, 0.3914, 0.7207], ["Si", 0.9017, 0.5479, 0.8746], ["O", 0.7705, 0.2144, 0.7333], ["O", 0.186, 0.1628, 0.5921], ["O", 0.7137, 0.3415, 0.9568], ["O", 0.1156, 0.6556, 0.4307], ["Zr", 0.1466, 0.5511, 0.7361], ["O", 0.5488, 0.4632, 0.4351], ["O", 0.8017, 0.6315, 0.4395], ["O", 0.8343, 0.9994, 0.6901], ["Si", 0.1163, 0.9263, 0.8661], ["O", 0.3448, 0.462, 0.7052], ["O", 0.5173, 0.9526, 0.4477], ["Si", 0.0347, 0.1528, 0.9985], ["O", 0.932, 0.1687, 0.5782], ["O", 0.6862, 0.5448, 0.2772], ["Zr", 0.3182, 0.6404, 0.3708], ["O", 0.1468, 0.3742, 0.7721], ["O", 0.2289, 0.5029, 0.3125], ["O", 0.2922, 0.8012, 0.3375], ["O", 0.5655, 0.5845, 0.9977], ["O", 0.8506, 0.7793, 0.6656], ["O", 0.3216, 0.2233, 0.7879], ["Si", 0.2527, 0.3873, 0.2402], ["O", 0.7166, 0.7337, 0.0933], ["O", 0.8958, 0.3797, 0.1015], ["O", 0.6784, 0.0614, 0.3174], ["O", 0.1545, 0.9621, 0.4034], ["O", 0.6385, 0.7497, 0.8604], ["Si", 0.6137, 0.7181, 0.9996], ["Zr", 0.0633, 0.8147, 0.3637], ["Si", 0.5811, 0.7336, 0.7323], ["Zr", 0.0635, 0.0846, 0.5063], ["O", 0.278, 0.4378, 0.1052], ["O", 0.1459, 0.2385, 0.9782], ["Si", 0.8113, 0.1262, 0.6329], ["Zr", 0.3789, 0.0644, 0.8166], ["O", 0.1391, 0.3092, 0.2243], ["Si", 0.9351, 0.5167, 0.115], ["O", 0.4581, 0.6023, 0.2802], ["Si", 0.591, 0.9512, 0.3241], ["O", 0.9839, 0.4507, 0.4156], ["O", 0.2275, 0.5274, 0.916], ["O", 0.7123, 0.1273, 0.5305], ["Si", 0.4916, 0.9274, 0.5858], ["O", 0.1467, 0.8263, 0.9622], ["O", 0.0722, 0.5326, 0.0912], ["Si", 0.9267, 0.8951, 0.6666], ["O", 0.7641, 0.2855, 0.3632], ["O", 0.5112, 0.8089, 0.0406], ["O", 0.4688, 0.0361, 0.6729], ["O", 0.4414, 0.7098, 0.749], ["O", 0.3916, 0.3194, 0.5282], ["O", 0.2199, 0.0944, 0.2148], ["Zr", 0.5636, 0.4163, 0.0252], ["O", 0.3689, 0.8537, 0.5857], ["O", 0.0558, 0.0323, 0.9333], ["O", 0.3104, 0.8962, 0.1157], ["Zr", 0.3022, 0.9829, 0.3131], ["Zr", 0.2462, 0.3146, 0.6376], ["Si", 0.4466, 0.9249, 0.0802], ["O", 0.1078, 0.8278, 0.1937], ["O", 0.3529, 0.116, 0.4121], ["O", 0.0401, 0.1609, 0.3573], ["O", 0.869, 0.5806, 0.0065], ["O", 0.7962, 0.5584, 0.7832], ["O", 0.9957, 0.5782, 0.6105], ["Zr", 0.4861, 0.4755, 0.6042]]}, "structure_after_r2scan": {"lattice_angstrom": [[11.79, -0.072, -0.122], [-0.072, 11.518, 0.152], [-0.122, 0.152, 11.236]], "sites_fractional": [["O", 0.9165, 0.202, 0.9535], ["O", 0.0125, 0.6146, 0.8366], ["O", 0.5482, 0.2285, 0.416], ["O", 0.0311, 0.1224, 0.1251], ["O", 0.9111, 0.4063, 0.8705], ["O", 0.6264, 0.6297, 0.6447], ["Si", 0.4135, 0.2426, 0.4181], ["Si", 0.0593, 0.5378, 0.4893], ["Zr", 0.7683, 0.7191, 0.2633], ["Si", 0.1985, 0.8099, 0.0954], ["Si", 0.3498, 0.7215, 0.6413], ["Si", 0.5513, 0.5018, 0.2994], ["Si", 0.6756, 0.1822, 0.4015], ["O", 0.2257, 0.6969, 0.6889], ["O", 0.4464, 0.0169, 0.9691], ["O", 0.2437, 0.9609, 0.8061], ["Si", 0.1146, 0.1596, 0.2321], ["O", 0.4873, 0.964, 0.2104], ["O", 0.4365, 0.3443, 0.9621], ["Zr", 0.2718, 0.3549, 0.91], ["O", 0.6556, 0.8369, 0.3147], ["O", 0.588, 0.8525, 0.6464], ["Zr", 0.8132, 0.4548, 0.3868], ["Si", 0.1963, 0.5511, 0.0576], ["O", 0.2416, 0.6742, 0.1062], ["O", 0.9816, 0.912, 0.5346], ["O", 0.1652, 0.473, 0.5595], ["O", 0.3804, 0.6277, 0.5371], ["O", 0.8853, 0.5645, 0.2375], ["O", 0.031, 0.887, 0.7599], ["Zr", 0.7448, 0.3797, 0.7368], ["Si", 0.8593, 0.3231, 0.9795], ["O", 0.7821, 0.4435, 0.5725], ["Zr", 0.8071, 0.6293, 0.6092], ["O", 0.5506, 0.4036, 0.1962], ["O", 0.9038, 0.8161, 0.2979], ["O", 0.3628, 0.3127, 0.3], ["O", 0.5825, 0.3928, 0.7249], ["Si", 0.8997, 0.5507, 0.8748], ["O", 0.778, 0.2161, 0.7272], ["O", 0.1846, 0.1663, 0.5911], ["O", 0.7224, 0.3383, 0.9548], ["O", 0.1076, 0.657, 0.4207], ["Zr", 0.1361, 0.5555, 0.7376], ["O", 0.535, 0.4661, 0.4391], ["O", 0.812, 0.6383, 0.4377], ["O", 0.8383, 0.9987, 0.6925], ["Si", 0.1195, 0.9302, 0.8605], ["O", 0.3458, 0.4509, 0.7191], ["O", 0.5102, 0.953, 0.4409], ["Si", 0.0453, 0.1589, 0.9875], ["O", 0.9384, 0.1638, 0.5755], ["O", 0.6798, 0.5526, 0.2901], ["Zr", 0.3229, 0.6361, 0.3614], ["O", 0.1446, 0.3795, 0.772], ["O", 0.2295, 0.4939, 0.3192], ["O", 0.3143, 0.7994, 0.338], ["O", 0.5689, 0.5811, 0.9972], ["O", 0.8485, 0.7786, 0.6734], ["O", 0.3141, 0.223, 0.7921], ["Si", 0.2544, 0.3816, 0.2446], ["O", 0.7127, 0.7355, 0.0922], ["O", 0.899, 0.3766, 0.1065], ["O", 0.6633, 0.0728, 0.3105], ["O", 0.1648, 0.9506, 0.4214], ["O", 0.6378, 0.7505, 0.8583], ["Si", 0.6099, 0.7173, 0.9984], ["Zr", 0.0539, 0.818, 0.3681], ["Si", 0.5812, 0.7329, 0.7277], ["Zr", 0.0667, 0.078, 0.509], ["O", 0.2723, 0.438, 0.1068], ["O", 0.1498, 0.2515, 0.9773], ["Si", 0.8188, 0.1259, 0.6301], ["Zr", 0.3747, 0.065, 0.81], ["O", 0.1471, 0.2967, 0.2318], ["Si", 0.9336, 0.5148, 0.1195], ["O", 0.4557, 0.599, 0.2685], ["Si", 0.5878, 0.9545, 0.319], ["O", 0.9801, 0.4487, 0.4179], ["O", 0.218, 0.5341, 0.9173], ["O", 0.7202, 0.1227, 0.5263], ["Si", 0.4879, 0.929, 0.5835], ["O", 0.1368, 0.833, 0.9669], ["O", 0.0681, 0.5313, 0.0997], ["Si", 0.924, 0.8939, 0.666], ["O", 0.7539, 0.2918, 0.3598], ["O", 0.5075, 0.8032, 0.0375], ["O", 0.4655, 0.0383, 0.6667], ["O", 0.4463, 0.7001, 0.7454], ["O", 0.3856, 0.3216, 0.535], ["O", 0.2282, 0.084, 0.2202], ["Zr", 0.5725, 0.4129, 0.0244], ["O", 0.3699, 0.8517, 0.5853], ["O", 0.0689, 0.0482, 0.9091], ["O", 0.3121, 0.8912, 0.1065], ["Zr", 0.3079, 0.9773, 0.3304], ["Zr", 0.2384, 0.3195, 0.6375], ["Si", 0.4445, 0.9187, 0.0753], ["O", 0.1189, 0.8339, 0.2048], ["O", 0.3546, 0.1164, 0.4247], ["O", 0.0419, 0.1381, 0.3496], ["O", 0.8682, 0.5808, 0.0084], ["O", 0.7916, 0.5567, 0.7851], ["O", 0.9924, 0.5819, 0.6081], ["Zr", 0.4792, 0.4731, 0.6103]]}, "run_times": ["r²SCAN and HSE06 on the channel's crystal in our DFT code (8 atoms): 44 s on 16 vCPUs (Intel Xeon).", "melt, quench and vibrations of the glass with PET-MAD, 6 runs (105 atoms): 914 to 1,838 s each on 4 vCPUs (AMD EPYC, Intel Xeon).", "r²SCAN relaxation of the glass in our DFT code, 6 runs (105 atoms): 167 to 313 s each on 16 vCPUs (AMD EPYC).", "levels of the glass in our DFT code, once with HSE06 and twice with dielectric-dependent PBE0, 6 runs (105 atoms): 193 to 270 s each on 16 vCPUs (AMD EPYC).", "melt and quench of the insulator on the channel with PET-MAD, 10 runs (239 atoms): 1,004 to 1,331 s each on 16 vCPUs (AMD EPYC).", "r²SCAN relaxation of the stack in our DFT code, 10 runs (239 atoms): 202 to 715 s each on 16 vCPUs (AMD EPYC, Intel Xeon)."]}